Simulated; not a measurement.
{"series": "Ions by the loss of Br from MBr3(PMe3), in the gas", "what_changes": "the central atom, M", "about": "These values are gathered from the members' own records, and the series may have further members that aren't given here. A pair of members is compared in the methods that have both. The methods disagree on it if two put it in opposite orders, each by more than any stated margin, and it's otherwise too close to tell if one is within that margin. Signs are counted likewise. A percentage is null where the mean size is within the margin. Agreement between methods doesn't show that they're right.", "quantities": [{"quantity": "the threshold at 0 K of dissociative attachment, with the electron on what is lost, in eV", "methods_and_checks": ["A threshold is the least energy that an electron has to bring for the parts at rest, with no barrier or resonance calculated, and a negative one means that the step gives out energy. Single points in PySCF, in a triple-zeta basis with diffuse functions (quadruple zeta for CCSD(T)), on ωB97X-D3(BJ) structures, with a shared spin–orbit shift and, unless the value is vertical, zero-point energy. A member may never have been made. Each ion has the lowest form that any start reached. Other isomers weren't searched for, and may lie lower. Thresholds of attachment aren't checked against measurements."], "members": [{"member": "e⁻ + BBr3(PMe3) → BBr2(PMe3) + Br⁻", "ωB97M-V": 0.68, "PBE0-D3(BJ)": 0.59, "r²SCAN-D4": 0.43, "B2GP-PLYP-D3(BJ)": 0.69, "CCSD(T)": 0.64}, {"member": "e⁻ + AlBr3(PMe3) → AlBr2(PMe3) + Br⁻", "ωB97M-V": 1.32, "PBE0-D3(BJ)": 1.18, "r²SCAN-D4": 1.12, "B2GP-PLYP-D3(BJ)": 1.31, "CCSD(T)": 1.26}, {"member": "e⁻ + GaBr3(PMe3) → GaBr2(PMe3) + Br⁻", "ωB97M-V": 0.54, "PBE0-D3(BJ)": 0.57, "r²SCAN-D4": 0.48, "B2GP-PLYP-D3(BJ)": 0.67}, {"member": "e⁻ + InBr3(PMe3) → InBr2(PMe3) + Br⁻", "ωB97M-V": 0.23, "PBE0-D3(BJ)": 0.23, "r²SCAN-D4": 0.14, "B2GP-PLYP-D3(BJ)": 0.31}], "agreement": {"margin": 0.05, "all methods": {"on_each_member's_sign": {"agree": 4, "disagree": 0}, "on_each_pair's_order": {"agree": 5, "disagree": 0, "too_close_to_tell": 1}}, "PBE0-D3(BJ) against ωB97M-V": {"on_each_member's_sign": {"agree": 4, "disagree": 0}, "on_each_pair's_order": {"agree": 5, "disagree": 0, "too_close_to_tell": 1}, "mean_difference": -0.05, "mean_absolute_difference_as_percent_of_the_mean_size": 9.4, "mean_absolute_difference_in_changes_between_members_as_percent_of_their_mean_size": 17.6}, "r²SCAN-D4 against ωB97M-V": {"on_each_member's_sign": {"agree": 4, "disagree": 0}, "on_each_pair's_order": {"agree": 5, "disagree": 0, "too_close_to_tell": 1}, "mean_difference": -0.15, "mean_absolute_difference_as_percent_of_the_mean_size": 21.7, "mean_absolute_difference_in_changes_between_members_as_percent_of_their_mean_size": 19.9}, "B2GP-PLYP-D3(BJ) against ωB97M-V": {"on_each_member's_sign": {"agree": 4, "disagree": 0}, "on_each_pair's_order": {"agree": 5, "disagree": 0, "too_close_to_tell": 1}, "mean_difference": 0.0525, "mean_absolute_difference_as_percent_of_the_mean_size": 8.3, "mean_absolute_difference_in_changes_between_members_as_percent_of_their_mean_size": 14.4}, "CCSD(T) against ωB97M-V": {"on_each_member's_sign": {"agree": 2, "disagree": 0}, "on_each_pair's_order": {"agree": 1, "disagree": 0}, "mean_difference": -0.05, "mean_absolute_difference_as_percent_of_the_mean_size": 5.0, "mean_absolute_difference_in_changes_between_members_as_percent_of_their_mean_size": 3.1}}}, {"quantity": "the threshold at 0 K of dissociative ionisation, in eV", "methods_and_checks": ["A threshold is the least energy that an electron has to bring for the parts at rest, with no barrier or resonance calculated, and a negative one means that the step gives out energy. Single points in PySCF, in a triple-zeta basis with diffuse functions (quadruple zeta for CCSD(T)), on ωB97X-D3(BJ) structures, with a shared spin–orbit shift and, unless the value is vertical, zero-point energy. A member may never have been made. Each ion has the lowest form that any start reached. Other isomers weren't searched for, and may lie lower. The check that follows covers only the members that are marked as within it. On 16 measured thresholds of dissociative ionisation (of halomethanes, three hydrides and three carbonyls), ωB97M-V is off by a mean of 0.25 eV (2.1%), which passes the limit of 3% that was set beforehand, as do its trends."], "members": [{"member": "e⁻ + BBr3(PMe3) → BBr2(PMe3)⁺ + Br + 2 e⁻", "ωB97M-V": 9.33, "PBE0-D3(BJ)": 9.39, "r²SCAN-D4": 9.35, "B2GP-PLYP-D3(BJ)": 9.33, "CCSD(T)": 9.39}, {"member": "e⁻ + AlBr3(PMe3) → AlBr2(PMe3)⁺ + Br + 2 e⁻", "ωB97M-V": 10.1, "PBE0-D3(BJ)": 10.13, "r²SCAN-D4": 10.16, "B2GP-PLYP-D3(BJ)": 10.13, "CCSD(T)": 10.16}, {"member": "e⁻ + GaBr3(PMe3) → GaBr2(PMe3)⁺ + Br + 2 e⁻", "ωB97M-V": 9.72, "PBE0-D3(BJ)": 9.75, "r²SCAN-D4": 9.79, "B2GP-PLYP-D3(BJ)": 9.78}, {"member": "e⁻ + InBr3(PMe3) → InBr2(PMe3)⁺ + Br + 2 e⁻", "ωB97M-V": 9.68, "PBE0-D3(BJ)": 9.68, "r²SCAN-D4": 9.74, "B2GP-PLYP-D3(BJ)": 9.72}], "agreement": {"margin": 0.05, "all methods": {"on_each_member's_sign": {"agree": 4, "disagree": 0}, "on_each_pair's_order": {"agree": 5, "disagree": 0, "too_close_to_tell": 1}}, "PBE0-D3(BJ) against ωB97M-V": {"on_each_member's_sign": {"agree": 4, "disagree": 0}, "on_each_pair's_order": {"agree": 5, "disagree": 0, "too_close_to_tell": 1}, "mean_difference": 0.03, "mean_absolute_difference_as_percent_of_the_mean_size": 0.3, "mean_absolute_difference_in_changes_between_members_as_percent_of_their_mean_size": 7.7}, "r²SCAN-D4 against ωB97M-V": {"on_each_member's_sign": {"agree": 4, "disagree": 0}, "on_each_pair's_order": {"agree": 5, "disagree": 0, "too_close_to_tell": 1}, "mean_difference": 0.0525, "mean_absolute_difference_as_percent_of_the_mean_size": 0.5, "mean_absolute_difference_in_changes_between_members_as_percent_of_their_mean_size": 6.4}, "B2GP-PLYP-D3(BJ) against ωB97M-V": {"on_each_member's_sign": {"agree": 4, "disagree": 0}, "on_each_pair's_order": {"agree": 5, "disagree": 0, "too_close_to_tell": 1}, "mean_difference": 0.0325, "mean_absolute_difference_as_percent_of_the_mean_size": 0.3, "mean_absolute_difference_in_changes_between_members_as_percent_of_their_mean_size": 8.1}, "CCSD(T) against ωB97M-V": {"on_each_member's_sign": {"agree": 2, "disagree": 0}, "on_each_pair's_order": {"agree": 1, "disagree": 0}, "mean_difference": 0.06, "mean_absolute_difference_as_percent_of_the_mean_size": 0.6, "mean_absolute_difference_in_changes_between_members_as_percent_of_their_mean_size": 0.0}}}, {"quantity": "the threshold at 0 K of dissociative attachment, with the electron on what remains, in eV", "methods_and_checks": ["A threshold is the least energy that an electron has to bring for the parts at rest, with no barrier or resonance calculated, and a negative one means that the step gives out energy. Single points in PySCF, in a triple-zeta basis with diffuse functions (quadruple zeta for CCSD(T)), on ωB97X-D3(BJ) structures, with a shared spin–orbit shift and, unless the value is vertical, zero-point energy. A member may never have been made. Each ion has the lowest form that any start reached. Other isomers weren't searched for, and may lie lower. Thresholds of attachment aren't checked against measurements."], "members": [{"member": "e⁻ + BBr3(PMe3) → BBr2(PMe3)⁻ + Br", "ωB97M-V": 3.45, "PBE0-D3(BJ)": 3.55, "r²SCAN-D4": 3.46, "B2GP-PLYP-D3(BJ)": 3.54, "CCSD(T)": 3.37}, {"member": "e⁻ + AlBr3(PMe3) → AlBr2(PMe3)⁻ + Br", "ωB97M-V": 2.84, "PBE0-D3(BJ)": 3.01, "r²SCAN-D4": 3.13, "B2GP-PLYP-D3(BJ)": 3.07, "CCSD(T)": 2.95}, {"member": "e⁻ + GaBr3(PMe3) → GaBr2(PMe3)⁻ + Br", "ωB97M-V": 1.39, "PBE0-D3(BJ)": 1.63, "r²SCAN-D4": 1.67, "B2GP-PLYP-D3(BJ)": 1.67}, {"member": "e⁻ + InBr3(PMe3) → InBr2(PMe3)⁻ + Br", "ωB97M-V": 0.83, "PBE0-D3(BJ)": 0.98, "r²SCAN-D4": 0.99, "B2GP-PLYP-D3(BJ)": 0.91}], "agreement": {"margin": 0.05, "all methods": {"on_each_member's_sign": {"agree": 4, "disagree": 0}, "on_each_pair's_order": {"agree": 6, "disagree": 0}}, "PBE0-D3(BJ) against ωB97M-V": {"on_each_member's_sign": {"agree": 4, "disagree": 0}, "on_each_pair's_order": {"agree": 6, "disagree": 0}, "mean_difference": 0.165, "mean_absolute_difference_as_percent_of_the_mean_size": 7.8, "mean_absolute_difference_in_changes_between_members_as_percent_of_their_mean_size": 4.7}, "r²SCAN-D4 against ωB97M-V": {"on_each_member's_sign": {"agree": 4, "disagree": 0}, "on_each_pair's_order": {"agree": 6, "disagree": 0}, "mean_difference": 0.185, "mean_absolute_difference_as_percent_of_the_mean_size": 8.7, "mean_absolute_difference_in_changes_between_members_as_percent_of_their_mean_size": 10.3}, "B2GP-PLYP-D3(BJ) against ωB97M-V": {"on_each_member's_sign": {"agree": 4, "disagree": 0}, "on_each_pair's_order": {"agree": 6, "disagree": 0}, "mean_difference": 0.17, "mean_absolute_difference_as_percent_of_the_mean_size": 8.0, "mean_absolute_difference_in_changes_between_members_as_percent_of_their_mean_size": 7.9}, "CCSD(T) against ωB97M-V": {"on_each_member's_sign": {"agree": 2, "disagree": 0}, "on_each_pair's_order": {"agree": 1, "disagree": 0}, "mean_difference": 0.015, "mean_absolute_difference_as_percent_of_the_mean_size": 3.0, "mean_absolute_difference_in_changes_between_members_as_percent_of_their_mean_size": 31.1}}}]}